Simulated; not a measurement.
{"fragment": "CH2NH", "formula": "CH3N", "face": "TiSi(210)", "about": "Part of a network of reactions for the thermal atomic layer deposition of TiSi on itself. The slab was cut from the crystal at rev-vdW-DF2's lattice (a = 6.520, b = 3.632, c = 4.994 Å), and is 8.2 Å thick, with its lowest 56% of atoms held and Si outermost. In rev-vdW-DF2 it had the lowest surface energy of 38 endings of 9 low-index faces that aren't polar, each in its smallest cell, at chemical potentials midway between those of the film's equilibria with its two neighbouring solids. In rev-vdW-DF2's tests of this slab with Cl, CO and an adatom, a finer k-mesh than the energies' moved an energy of adsorption by up to 0.005 eV (0.3%), a wider cell (where the site was the same) by 0.006 eV (0.4%), and more held layers by 0.03 eV (1.6%), where the percentages are of those energies' mean size.", "method": "Plane-wave PAW DFT. rev-vdW-DF2 made the structures and vibrations, from starts that learned potentials proposed, and r²SCAN+rVV10, optB88-vdW and RPBE are single points on those structures. optB88-vdW is close kin to rev-vdW-DF2, so their agreement shows little, and RPBE has no dispersion, so it binds large fragments too weakly. A star marks what is adsorbed. Each fragment is alone in its cell on a clean face, where a film that grows is crowded and rough. Energies are electronic, with no zero-point energy unless they say so. The slab is Ti32Si32, with its lowest 36 atoms held, in a cell of 0.97 nm² by 25 Å, with a dipole correction. Its k-mesh is 2×2 shifted for structures and 3×3 shifted for energies, which are extrapolated from a Gaussian smearing of 0.2 eV. Each energy had a search for lower electronic states. rev-vdW-DF2's also tested for a magnet, and the other methods have spin only where it found one. Free molecules and solids were relaxed in rev-vdW-DF2 too, in cells and meshes of their own, and each method has one cutoff for them and the slab. Atoms count as bonded within 1.22 times the sum of their covalent radii plus 0.1 Å, and hollows of different stacking aren't told apart. Wavenumbers are with the slab held still, so by the reduced mass the stretch of a bond to one of its atoms is too low, by up to about half where that atom is much the lighter.", "search": "The learned potential PET-MAD relaxed 40 starts, which were made by docking it at random sites. It then tried 16 changes to the lowest. Another learned potential relaxed 96 more starts. DFT relaxed 5 of the proposed structures.", "known_errors": ["Against 9 binding energies of H, O and small molecules on Ru, Rh and Ir, derived from measurements, the mean absolute error was 0.33 eV (29% of the mean size) in rev-vdW-DF2, 0.49 (43%) in r²SCAN+rVV10, 0.33 (29%) in optB88-vdW and 0.29 (25%) in RPBE. In rev-vdW-DF2, all of them were too strong. RPBE's error is mostly that of NH₃ and two alkanes, which it binds too weakly or not at all. In rev-vdW-DF2, 7 differences between them of over 0.2 eV (0.61 on average) were 25% off, and 100% had the right sign. So rev-vdW-DF2 missed our pass mark (0.2 eV and 25%, with differences under 50% off and 85% right in sign). Trends between faces are barely tested. No measured case had a halogen, a precursor or a large ligand, or was on Mo or a compound.", "A random 75 early fragments were searched again, about three times as hard and from another seed. In rev-vdW-DF2 that found a state over 0.1 eV lower (3% of a mean formation energy) in 6 of them, by at most 0.8 eV. The larger ones among them had had about 50 to 65 starts on PET-MAD, where later ones have 112."], "adsorption_energy_eV": {"reaction": "CH2NH(g) → CH2NH*", "rev-vdW-DF2": -1.69, "r²SCAN+rVV10": -1.76, "optB88-vdW": -1.6, "RPBE": -0.77, "range": "0.99 eV, 68% of their mean size (0.16 eV without RPBE)", "signs": "agree"}, "formation_energy_eV": {"reaction": "CH4(g) + NH3(g) → CH2NH* + 2 H2(g)", "rev-vdW-DF2": 0.71, "r²SCAN+rVV10": 0.92, "optB88-vdW": 0.74, "RPBE": 1.69, "range": "0.98 eV, 97% of their mean size (0.21 eV without RPBE)", "signs": "agree"}, "desorption": {"about": "Whole, by detailed balance with an ideal gas, assuming that every collision sticks with no barrier, on 15 sites a nm². It may react sooner. The adsorbate's atoms vibrate harmonically on a rigid slab, with imaginary modes and those under 50 cm⁻¹ raised to that, which understates the entropy of what is loosely bound.", "°C": [200, 300, 400], "rev-vdW-DF2_zero_point_change_on_adsorbing_eV": 0.05, "free_energy_of_adsorption_at_10_Pa_eV": {"rev-vdW-DF2": [-0.35, -0.07, 0.2], "r²SCAN+rVV10": [-0.42, -0.14, 0.13], "optB88-vdW": [-0.26, 0.02, 0.29], "RPBE": [0.57, 0.85, 1.12]}, "log10_rate_constant_per_s": {"rev-vdW-DF2": [0.5, 3.5, 5.6], "r²SCAN+rVV10": [-0.2, 2.9, 5.1], "optB88-vdW": [1.4, 4.3, 6.3], "RPBE": [10.3, 11.6, 12.5], "range": [10.5, 8.7, 7.4], "range_without_RPBE": [1.6, 1.4, 1.2]}}, "in_rev-vdW-DF2": {"bonded": "C to 2 Ti; H to 1 Ti; N to 1 Si and 1 Ti", "bonds_to_the_slab_Å": {"C1–Ti(s)": [2.28, 2.41], "H3–Ti(s)": [2.12], "N4–Si(s)": [1.86], "N4–Ti(s)": [2.12]}, "own_bonds_Å": {"C1–H2": 1.1, "C1–H3": 1.13, "C1–N4": 1.43, "N4–H5": 1.02}, "bader_charge_e": -1.1, "bader_charges_e": {"C1": -0.06, "H2": 0.04, "H3": -0.02, "N4": -1.44, "H5": 0.38}, "work_function_eV": {"clean": 4.59, "with_it": 4.01}, "d_band_centre_of_the_bonded_atoms_when_clean_eV": 1.05, "largest_move_of_a_slab_atom_Å": 0.25, "wavenumbers_cm-1": "206 278 358 393 522 619 661 1009 1034 1105 1217 1381 2647 2999 3345", "poses_and_their_eV_above_it_on_the_structures_mesh": [["C to 2 Ti; H to 1 Ti; N to 1 Si and 1 Ti", 0.0], ["C to 2 Ti; H to 1 Ti; N to 1 Si and 1 Ti", 0.05], ["C to 1 Si; N to 2 Ti", 0.09], ["C to 1 Si and 1 Ti; H to 1 Ti; N to 2 Ti", 0.19], ["C to 1 Ti; N to 1 Si and 2 Ti", 0.19]], "structure_Å": "C1 0.00 0.00 1.22; H2 0.23 0.81 1.92; H3 -1.09 -0.25 1.32; N4 0.86 -1.14 1.28; H5 1.39 -1.36 2.13; Ti(s) -1.33 -0.20 -0.78; Ti(s) 1.65 -0.05 -0.35; Si(s) 0.17 -2.33 0.04"}, "run_times": ["a search for a fragment's poses with the learned potential PET-MAD (69 atoms): 153 s on 16 vCPUs (Intel Xeon).", "relaxations with a learned potential, and not DFT (69 atoms): 16 s on one shared H100.", "rev-vdW-DF2 relaxation of a slab, 6 runs (64 to 69 atoms): 50 to 84 s each on 16 vCPUs (AMD EPYC, Intel Xeon).", "rev-vdW-DF2 single point on a slab, with a search for lower electronic states, 3 runs (64 to 69 atoms): 60 to 227 s each on 16 vCPUs (AMD EPYC, Intel Xeon).", "r²SCAN+rVV10 single point on a slab, with a search for lower electronic states, 2 runs (64 to 69 atoms): 107 to 346 s each on 16 vCPUs (AMD EPYC, Intel Xeon).", "optB88-vdW single point on a slab, with a search for lower electronic states, 2 runs (64 to 69 atoms): 35 to 72 s each on 16 vCPUs (AMD EPYC, Intel Xeon).", "RPBE single point on a slab, with a search for lower electronic states, 2 runs (64 to 69 atoms): 26 to 32 s each on 16 vCPUs (AMD EPYC, Intel Xeon).", "rev-vdW-DF2 force constants of an adsorbate by finite differences in the DFT code (69 atoms): 869 s on 16 vCPUs (Intel Xeon)."]}